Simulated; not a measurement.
{"formula": "CuCrS2", "space_group": "P3m1", "property": "magnetocrystalline anisotropy and orbital moments", "method": {"name": "r²SCAN with spin–orbit coupling, in the projected form, by second variation", "program": "dft", "known_error": "On insulators with first-row d³ or high-spin d⁵ ions in our tests, it missed the measured anisotropy by up to 0.35 meV per magnetic atom. On eight of those in the DFT code, second variation missed by up to 0.13 meV, which was half of that crystal's measured value, and gave the wrong sign for one with a tiny anisotropy. r²SCAN has no unique form for spins that can tilt. On 60 random magnets with small cells, in the DFT code but with older PAW data and coarser k-meshes, the spin–orbit part in its multicollinear form, which we trust less, differed from the projected form's by a median of 21%, and had the other sign for 6. In the projected form, second variation came within 10% of self-consistent runs for 56 of the 58 of those that had both."}, "notes": ["The anisotropy is for 0 K, and includes the dipolar energy. We haven't tested the orbital moments against measurements.", "An element's sites are numbered as they come in the structure.", "The remaining notes are on the crystal's structure and ground state.", "r²SCAN can choose the wrong magnetic order, or give one to a crystal that really has none."], "caution": "Some of these results are doubtful; see the notes after them.", "structure": {"cell": {"a": 3.545, "c": 6.008}, "sites": [["Cu", "1a", 0, 0, 0], ["Cr", "1b", "1/3", "2/3", 0.4276], ["S", "1a", 0, 0, 0.6336], ["S", "1c", "2/3", "1/3", 0.1913]], "relaxed_in": "r²SCAN", "starting_structure": "a calculated one from the Open Quantum Materials Database"}, "values": {"anisotropy_constant_MJ_per_m3": -0.29, "anisotropy_energy_meV_per_magnetic_atom": -0.12, "easy_plane_at_right_angles_to": "c", "direction_is_clear_of_the_known_error": false, "orbital_moments_μB": {"spins along c": {"Cr": -0.017}, "spins along a": {"Cr": -0.02}}}, "ground_state": {"method": "r²SCAN", "program": "dft", "energy_above_hull_meV_per_atom": 37, "magnetic_order": "antiferromagnetic"}, "notes_on_the_results": {"notes": ["In the calculated order, spins are parallel out to 3.55 Å, and opposed in all of the Cr–Cr pairs at 6.01 Å and in none at 6.14 Å. The real crystal's pattern can be another.", "Spin–orbit coupling is added to the collinear state by second variation. In r²SCAN the spin moments within atomic spheres are Cr ±2.79, S1 ±0.08 μB. Without spin–orbit coupling, and on a rough k-mesh, the gap is about 0.8 eV.", "The spins come out lying in the plane at right angles to c. Along c they cost 0.119 meV per magnetic atom more, so K = −0.291 MJ/m³. In our tests on insulators semilocal functionals have missed by as much as this K, so which direction is easiest is in some doubt.", "In meV per magnetic atom, the energy along a less that along c is made of −0.029 from spin–orbit coupling in second variation and −0.090 from the dipolar fields between the atoms (without a sample's shape). Half the change in each element's spin–orbit energy is Cu −0.021, Cr −0.010, S +0.003. That splits what two elements cause together equally between them, and would add up to the first part if second order were exact.", "Orbital moments are means over a site's atoms, projected on orthogonalised (Löwdin) atomic orbitals, in second variation, and positive where parallel to the atom's spin.", "The dipolar part is summed over the spin density of the run without spin–orbit coupling. It leaves out each atom's field on itself, taking an atom to be all the points that lie nearest to it. With touching spheres as the atoms, it would be −0.088 meV per magnetic atom, in place of −0.090.", "In its projected form, r²SCAN sees the spin density only along the direction that is being tested, so a tilt of the spins away from that direction has no exchange field.", "The finest k-mesh has 1,152 points, with a smearing of 0.05 eV. The directions are compared by their free energies at that smearing. The PAW data and the cutoff, of 528 eV, are the defaults of the DFT code.", "The remaining notes are on the crystal's structure and ground state.", "Another structure of this formula, a measured one (COD 9012113) in space group R3m, lies 27 meV per atom below the crystal.", "Without a U, the gap in r²SCAN of a compound with moments on an open d shell can be several times too narrow."]}, "run_times": {"this_property": ["r²SCAN single point (8 atoms, 144 k-points, spin-polarised): 23 s on 4 vCPUs (Intel Xeon).", "NumPy and SciPy, dipolar sum over the spin density: 7 s on 4 vCPUs (Intel Xeon).", "r²SCAN single point with force-theorem magnetic anisotropy, continued from the converged state (8 atoms, 144 k-points, 1,152-point k-mesh for the non-self-consistent bands, spin-polarised): 4.2 min on 4 vCPUs (Intel Xeon).", "Together these used 19 vCPU-minutes."]}}